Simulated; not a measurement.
{"formula": "C20H12Cl2N2Pd", "space_group": "P-1", "property": "band gap", "method": {"name": "HSE06, without phonons or spin–orbit coupling, but for the values that name the coupling", "program": "dft", "known_error": ""}, "notes": ["If this gap lies between the filled and the empty d levels of Pd, excitations within that shell can absorb light far below it.", "Coordinates of k are in the reciprocal axes of the conventional cell."], "structure": {"cell": {"a": 7.304, "b": 8.323, "c": 15.015, "alpha": 80.11, "beta": 88.21, "gamma": 69.8}, "sites": [["N", "2i", 0.0296, 0.1361, 0.1905], ["N", "2i", 0.2151, 0.2086, 0.8524], ["H", "2i", 0.0341, 0.5343, 0.6958], ["H", "2i", 0.0399, 0.2719, 0.9596], ["H", "2i", 0.0486, 0.1657, 0.5334], ["H", "2i", 0.1611, 0.4101, 0.5403], ["H", "2i", 0.185, 0.4904, 0.9916], ["H", "2i", 0.2071, 0.9552, 0.43], ["H", "2i", 0.2436, 0.0468, 0.1006], ["H", "2i", 0.257, 0.4776, 0.2206], ["H", "2i", 0.4103, 0.2535, 0.119], ["H", "2i", 0.4359, 0.4452, 0.447], ["H", "2i", 0.4255, 0.6461, 0.2261], ["H", "2i", 0.4565, 0.5321, 0.8986], ["Pd", "2i", 0.0918, 0.0371, 0.8303], ["C", "2i", 0.0316, 0.3744, 0.2591], ["C", "2i", 0.0491, 0.751, 0.7515], ["C", "2i", 0.1559, 0.2989, 0.9199], ["C", "2i", 0.1673, 0.1803, 0.4916], ["C", "2i", 0.1887, 0.1412, 0.1455], ["C", "2i", 0.1957, 0.3797, 0.2119], ["C", "2i", 0.2137, 0.7638, 0.7035], ["C", "2i", 0.2318, 0.3182, 0.496], ["C", "2i", 0.2385, 0.4174, 0.9375], ["C", "2i", 0.2576, 0.0611, 0.4358], ["C", "2i", 0.2779, 0.2597, 0.1552], ["C", "2i", 0.355, 0.7695, 0.6601], ["C", "2i", 0.3624, 0.2303, 0.8], ["C", "2i", 0.3869, 0.3369, 0.4451], ["C", "2i", 0.3909, 0.4398, 0.8852], ["C", "2i", 0.416, 0.0763, 0.3844], ["C", "2i", 0.4249, 0.1303, 0.7311], ["C", "2i", 0.4542, 0.3453, 0.8161], ["C", "2i", 0.4834, 0.2158, 0.3898], ["C", "2i", 0.497, 0.0401, 0.6749], ["Cl", "2i", 0.0765, 0.7741, 0.297], ["Cl", "2i", 0.2494, 0.8524, 0.961]], "relaxed_in": "r²SCAN+rVV10", "starting_structure": "a measured one from the Crystallography Open Database"}, "values": {"band_gap_eV": 2.72, "gap_type": "indirect", "valence_top_at": "zone-boundary point k = (0, 0.5, 0)", "conduction_bottom_at": "zone-boundary point k = (0, 0.5, 0.5)", "least_direct_gap_eV": 2.83, "least_direct_gap_at": "zone-boundary point k = (0, 0.5, 0)", "band_gap_with_spin_orbit_eV": 2.7}, "ground_state": {"method": "r²SCAN+rVV10", "program": "dft", "energy_above_hull_meV_per_atom": 333, "band_gap_eV": 2.14, "magnetic_order": "none"}, "notes_on_the_results": {"notes": ["At their nearest, the two edges' k-points lie 0.21 Å⁻¹ apart.", "The gap with spin–orbit coupling is HSE06's, less the 0.02 eV that the coupling takes from the gap in r²SCAN on this structure."]}, "run_times": {"this_property": ["HSE06 single point with band energies (74 atoms, 12 k-points, bands at 6 k-points): 83 s on 32 vCPUs (Intel Xeon).", "r²SCAN single point, 2 runs (74 atoms): 16 s (18 k-points) and 35 s (60 k-points) on 16 vCPUs (Intel Xeon).", "r²SCAN single point with band energies, 3 runs (74 atoms, 18 k-points): from 21 s (bands at 15 k-points) to 53 s (bands at 56 k-points) on 16 vCPUs (Intel Xeon), summing to 1.8 min.", "r²SCAN+SOC single point with band energies (74 atoms, 18 k-points, with a search for the band edges over many further k-points): 1.9 min on 16 vCPUs (Intel Xeon).", "Together these used 2.0 vCPU-hours.", "Of these, the runs added for a study of the band edges with spin–orbit coupling (methods run: r²SCAN, r²SCAN+SOC) used 73 vCPU-minutes.", "A calculation may also rest on runs that weren't added for it."]}}